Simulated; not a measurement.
{"formula": "SrMg2Ge2", "space_group": "I4/mmm", "property": "relaxed structure and formation energy", "method": {"name": "r²SCAN", "program": "dft", "known_error": "On alloys and other crystals with few anions or none in our tests, it missed measured formation enthalpies by 0.05 eV per atom and volumes by 1.5% on average. Its competing phases and elements may have used one too. Put on one zero, their energies agreed within 0.13 meV per atom in nine of ten, but about one magnetic run in fifty ended in another state."}, "notes": ["A learned potential took the relaxation's first steps, and DFT finished it. No distortion of lower symmetry was looked for, except any that an order of spins or orbitals brings, so the crystal may be unstable against one.", "The hull is built from a list of measured and predicted phases of these elements, in the same method. Most of those were relaxed by a learned potential and then loosely by DFT, which in a few left the potential's cell as it was.", "The states at the Fermi level are averaged over about 0.1 eV.", "Our list of phases has no other structure of this formula, so none was compared."], "values": {"formation_energy_eV_per_atom": -0.526, "energy_above_hull_meV_per_atom": 0, "cohesive_energy_eV_per_atom": 3.12, "band_gap_eV": 0.0, "states_at_fermi_level_per_eV_per_atom": 0.23, "unenhanced_sommerfeld_coefficient_mJ_per_K2_per_mol_of_atoms": 0.54, "density_g_per_cm3": 4.0, "volume_Å3_per_atom": 23.37, "magnetic_order": "none", "dimensions_of_bonding": 3, "is_polar": false, "nearest_neighbours_Å": {"Ge–Ge": 2.59, "Mg–Ge": 2.75, "Sr–Ge": 3.45}, "neighbours": {"Sr": "8 Ge at 3.45 Å and 8 Mg at 3.65 Å", "Mg": "4 Ge at 2.75 Å, 4 Mg at 3.20 Å and 4 Sr at 3.65 Å", "Ge": "1 Ge at 2.59 Å, 4 Mg at 2.75 Å and 4 Sr at 3.45 Å"}, "lowest_mixture_of_other_formulas": [{"formula": "SrMg4Ge3", "space_group": "P4/mmm", "share_of_atoms": 0.64, "formation_energy_eV_per_atom": -0.461, "structure_is_by_analogy": true}, {"formula": "SrMgGe", "space_group": "P4/nmm", "share_of_atoms": 0.24, "formation_energy_eV_per_atom": -0.64, "structure_is_by_analogy": true}, {"formula": "SrGe2", "space_group": "P-3m1", "share_of_atoms": 0.12, "formation_energy_eV_per_atom": -0.572, "structure_is_from": "the Materials Project"}], "energy_above_that_mixture_meV_per_atom": -9}, "structure": {"cell": {"a": 4.52, "c": 11.44}, "sites": [["Sr", "2a", 0, 0, 0], ["Mg", "4d", 0, 0.5, 0.25], ["Ge", "4e", 0, 0, 0.3869]], "relaxed_in": "r²SCAN", "before_relaxation": {"source": "a calculated one from the Alexandria database", "space_group": "I4/mmm", "cell": {"a": 4.535, "c": 11.6}, "sites": [["Sr", "2a", 0, 0, 0], ["Mg", "4d", 0, 0.5, 0.25], ["Ge", "4e", 0, 0, 0.3879]]}}, "notes_on_the_results": {"notes": ["The formation energy is relative to fcc Sr (ferromagnetic in r²SCAN, unlike the real metal; the moments lower it by about 8 meV per atom), hcp Mg and diamond Ge.", "The relaxed crystal is itself among the listed phases, one built by analogy with a form of BaMg₂Ge₂.", "No moments survive from a start with parallel spins.", "Its electrons could fill whole bands, but these overlap the next by at least 1.01 eV."]}, "run_times": {"relaxation_and_ground_state": ["The learned potential PET-MAD, first guess at the structure, which DFT may not use (5 atoms): 12 s on 4 vCPUs (Intel Xeon).", "r²SCAN single point, 4 runs (5 atoms): from 6 s (256 k-points, light settings) to 15 s (256 k-points, spin-polarised, light settings) on 4 vCPUs (AMD EPYC), summing to 38 s.", "r²SCAN relaxation (5 atoms, 400 k-points, 5 steps): 12 s on 4 vCPUs (AMD EPYC).", "r²SCAN single point with band energies (5 atoms, 400 k-points, bands at 172 k-points): 15 s on 4 vCPUs (AMD EPYC).", "Together these used 5.1 vCPU-minutes."]}}